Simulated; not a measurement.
{"formula": "ScPdCu", "space_group": "Cmcm", "property": "Bader charges", "method": {"name": "r²SCAN, with Bader's analysis of the density", "program": "our DFT code", "known_error": "In our tests on over 100 crystals, our DFT code's and VASP's mean charges of an element differed by 0.01 e in the median, and by about 0.3 e at most, in perchlorates, where our DFT code's match a calculation with all the electrons."}, "notes": ["A Bader charge is not an oxidation state: in a salt it's usually smaller, and in an alloy it also counts how the atoms share the space.", "Our own script averages the atoms' charges, and gives any maximum of the density on a bond between two like atoms of a non-metal or metalloid to those atoms.", "Electrons between the atoms, as in an electride, count as an atom's unless the density has a maximum there."], "values": {"mean_charges_e": {"Sc": 1.61, "Pd": -1.32, "Cu": -0.28}, "mean_basin_volumes_Å3": {"Sc": 11.1, "Pd": 22.5, "Cu": 15.3}}, "structure": {"cell": {"a": 4.258, "b": 8.967, "c": 5.118}, "sites": [["Sc", "4c", 0, 0.2924, 0.25], ["Pd", "4c", 0, 0.5975, 0.25], ["Cu", "4a", 0, 0, 0]], "relaxed_in": "r²SCAN", "starting_structure": "a calculated one from the Alexandria database"}, "ground_state": {"method": "r²SCAN", "program": "our DFT code", "energy_above_hull_meV_per_atom": 43, "magnetic_order": "none"}, "run_times": {"this_property": ["Our DFT code, r²SCAN single point with Bader charges (6 atoms, 960 k-points): 26 s on 4 vCPUs (AMD EPYC)."]}}